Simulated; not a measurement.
{"formula": "SrLa3Ir", "space_group": "Imma", "property": "Mössbauer parameters", "of": {"nucleus": "193Ir"}, "method": {"name": "r²SCAN", "program": "dft", "known_error": "These runs use's own PAW data, which differ from the ground state's."}, "notes": ["Spin–orbit coupling is left out, which can move the gradients at and beside Ir. In our tests it moved some heavy elements' by next to nothing, and Bi's in Bi₂Se₃ by over half."], "structure": {"cell": {"a": 8.168, "b": 11.636, "c": 8.057}, "sites": [["Sr", "4e", 0, 0.25, 0.4424], ["La", "4e", 0, 0.25, 0.9599], ["La", "8g", 0.25, 0.5177, 0.25], ["Ir", "4a", 0, 0, 0]], "relaxed_in": "r²SCAN", "starting_structure": "a calculated one from the Open Quantum Materials Database"}, "values": {"sites": {"Ir": {"isomer_shift_mm_per_s": 3.64, "quadrupole_splitting_mm_per_s": -2.74, "Vzz_1e21_V_per_m2": -17.7, "asymmetry": 0.1, "Vzz_axis": "at 71° to its shortest bond (to La)"}}}, "ground_state": {"method": "r²SCAN", "program": "dft", "energy_above_hull_meV_per_atom": null, "magnetic_order": null}, "notes_on_the_results": {"notes": ["The parameters are for atoms at rest. Velocities are for the γ ray of 73 keV. The splitting has the sign of eQVzz, for the ground level's tabulated quadrupole moment Q of +751 mb (Stone, IAEA, INDC(NDS)-0833, 2021).", "By Löwdin's projections in the DFT code, Ir's d orbitals hold 8.05 electrons, and dxy + dx²−y² − (dxz + dyz)/2 − dz² is −0.01, with z along the axis of Vzz. These counts move charge from anions to cations, so they compare only between sites with like neighbours, and to about 0.03 electron. A positive imbalance makes Vzz more positive, but uneven p orbitals, which aren't counted, often outweigh it.", "The isomer shift is against Ir metal, from the density at the nucleus by a straight line that is fitted to the measured shifts of 7 sites. So few sites make the known error itself unsure, and five of them are complex ions, which we calculated in salts of our own choice.", "The remaining notes are on the crystal's structure and ground state.", "We don't give the energy above the hull, which is in doubt."]}, "run_times": {"this_property": ["r²SCAN single point with electric field gradients (10 atoms, 10×10×10 k-mesh): 2.4 min on 4 vCPUs (Intel Xeon).", "r²SCAN single point with electric field gradients on a coarser k-mesh as a check (10 atoms, 8×8×8 k-mesh): 2.1 min on 4 vCPUs (Intel Xeon).", "r²SCAN single point (10 atoms, 6×6×6 k-mesh): 67 s on 4 vCPUs (Intel Xeon).", "Together these used 23 vCPU-minutes."]}}